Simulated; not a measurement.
{"title": "Diffusion of V through Ti₂N, by Ti vacancies", "series": ["Guests in Ti₂N, on the Ti site", "V in conducting nitrides, on a metal's site"], "method": "Plane-wave PAW DFT in our DFT code, in a neutral periodic cell of the ideal crystal, of fixed size, at 0 K, with no zero-point energy or spin–orbit coupling. The learned potential PET-MAD-S 1.6 proposed starting structures, and gives none of the values. r²SCAN relaxed them with quicker settings: a 2×2×2 k-mesh, a smearing of 0.2 eV, coarser grids, larger cores for a host's late metals, and plane waves that fade out around 390 eV. r²SCAN's energies are single points at those structures, on a 6×6×6 mesh (interpolated from a coarser one) with that cutoff at 510 eV and a search for lower electronic and magnetic states, and are extrapolated from a smearing of 0.1 eV to none. PBEsol, RPBE and optB86b-vdW gave single points on the coarse mesh, with spin only where r²SCAN has moments and with those structures stretched to each one's own lattice, and take r²SCAN's correction for the mesh.", "search": "The potential found 17 forms and tried 75 paths between them. r²SCAN then made 17 relaxations, screened the saddles that could matter by single points, and made 4 climbing-image elastic bands, from bent starts. No saddle's vibrations were calculated. The search allows one vacancy, within 5.2 Å of the guest, and at most one host atom on a wrong site, so it leaves out clusters of vacancies. This is diffusion through the perfect lattice, while in a real film grain boundaries are often much faster.", "definitions": "The migration barrier is the highest saddle of the lowest path found on which the guest can travel without end, over the defect's lowest form. The pair has to travel as a whole, so the vacancy must also get round the guest, or leave it and come back. A binding energy is positive where the two attract. The activation energies are the highest saddle over the lone guest on its site, with and without the cost of making the vacancy, and hold at low temperature while few guests are paired. But where a vacancy costs less than the binding energy, most guests on these sites are paired in equilibrium, so the one with equilibrium vacancies counts from the pair, and equals the migration barrier. Clusters aren't allowed for. A guest that prefers another sort of site has to pay that difference too. A removed host atom goes to a reservoir at either of two limits. Each is where the host meets that pure element (hexagonal close-packed Ti; N₂ gas) or, if that comes first, where the other element's vacancies cost nothing. Each method has its own limits, which are named as in r²SCAN. These are outer bounds, which ignore antisites, the host's other compounds and any that the guest would form. A relaxation volume is by how much the defect would swell the crystal at a fixed shape (which the bulk modulus also assumes), and directions are on the conventional cell's three axes.", "known_errors": "Against measurements, the main method's activation energies with equilibrium vacancies, taken at a pure element's chemical potential or midway between the two and not at these records' narrower limits, were 51% off on average (2.25 eV, and at worst 101% too high, for Mo in MoSi₂) for 10 cases in TiC, ZrC, NbC, NiAl, MoSi₂, TiSi₂, CoSi₂ and TiN, and 9 were too high. That misses our mark for the values. The other functionals erred alike. The cell's size and the search's limits explain a part. The rest, which wasn't tested, is probably that real samples are off stoichiometry, and diffuse by clusters of defects or along boundaries. So diffusion in a real film may be many decades faster. The barrier wasn't checked apart from the other terms. In tests, a final mesh 1.6 times as dense moved 9 barriers by 0.01 eV on average (0.4% of their size, and 0.03 eV at most), and 21 vacancies' formation energies by 0.03 eV on average (1.4% of their size, and 0.13 eV at most). Cells of twice the size moved 14 barriers by 0.09 eV on average (3.0% of their size, and 0.39 eV at most), and 12 vacancies' formation energies by 0.07 eV on average (2.3% of their size, and 0.29 eV at most). VASP in our DFT code's place moved 7 barriers by 0.01 eV on average (0.3% of their size, and 0.02 eV at most), and 4 vacancies' formation energies by 0.01 eV on average (0.3% of their size, and 0.02 eV at most). The search can miss a lower path or form. Of 53 routes that a test searched again, twice as hard and with other potentials, 4 ended with a saddle or a resting form over 0.1 eV lower, and 2 with one that much higher, by up to 23% of the barrier. Binding energies are less sure in proportion. The denser mesh moved 7 of them by 0.03 eV on average (9% of their size, and 0.06 eV at most), and the larger cells moved 10 by 0.04 eV (10%, and 0.14 eV at most).", "host": {"name": "Ti₂N", "structure": "anti-rutile", "space_group": "P4_2/mnm (136)", "r²SCAN lattice constants, Å": [4.935, 4.935, 3.023], "r²SCAN bulk modulus, GPa": 217, "supercell": "96 sites, at least 11.57 Å from their images", "formation energy, eV per atom": {"r²SCAN": -1.47, "PBEsol": -1.47, "RPBE": -1.18, "optB86b-vdW": -1.45}, "r²SCAN chemical potentials, in eV from the pure elements'": {"Ti-rich": {"Ti": 0.0, "N": -4.4}, "N-rich": {"Ti": -2.2, "N": 0.0}}}, "values": {"migration barrier, eV": {"r²SCAN": 2.73, "PBEsol": 2.9, "RPBE": 2.67, "optB86b-vdW": 2.77}, "vacancy's formation energy, eV": {"against pure Ti": {"r²SCAN": 3.86, "PBEsol": 4.1, "RPBE": 3.46, "optB86b-vdW": 3.94}, "Ti-rich": {"r²SCAN": 3.86, "PBEsol": 4.1, "RPBE": 3.46, "optB86b-vdW": 3.94}, "N-rich": {"r²SCAN": 1.66, "PBEsol": 1.89, "RPBE": 1.69, "optB86b-vdW": 1.76}}, "activation energy with equilibrium vacancies, eV": {"Ti-rich": {"r²SCAN": 6.44, "PBEsol": 6.86, "RPBE": 6.01, "optB86b-vdW": 6.58}, "N-rich": {"r²SCAN": 4.24, "PBEsol": 4.65, "RPBE": 4.23, "optB86b-vdW": 4.4}}, "binding energy of the lowest pair, eV": {"r²SCAN": 0.15, "PBEsol": 0.13, "RPBE": 0.13, "optB86b-vdW": 0.13}, "activation energy at a fixed concentration of vacancies, eV": {"r²SCAN": 2.58, "PBEsol": 2.77, "RPBE": 2.54, "optB86b-vdW": 2.64}, "r²SCAN binding energy of a pair 5.13 Å apart, partly with the quicker settings, eV": -0.01, "the path's highest hop that moves the guest": {"in which": "the guest moves 2.93 Å", "its top over the lowest pair, eV": {"r²SCAN": 2.73, "PBEsol": 2.9, "RPBE": 2.67, "optB86b-vdW": 2.77}}, "directions": "That barrier is for travel in all three dimensions.", "agreement": "r²SCAN, PBEsol, RPBE and optB86b-vdW put the migration barrier from 2.67 to 2.90 eV, a spread of 8% of r²SCAN's value."}, "rates": {"about": "Each is log₁₀ of a rate in s⁻¹, as ν exp(−E/kT) with that functional's energy. ν is 5.3 THz, the frequency in a sine-shaped well of the limiting hop's r²SCAN height, length and mass. That leaves out the entropy and the number of equivalent hops, which can add two or more decades, and an error of 0.1 eV is 0.75 decades at 400 °C.", "one pair's passages over the highest saddle": {"100 °C": {"r²SCAN": -24.1, "PBEsol": -26.5, "RPBE": -23.4, "optB86b-vdW": -24.7}, "400 °C": {"r²SCAN": -7.7, "PBEsol": -9.0, "RPBE": -7.3, "optB86b-vdW": -8.0}, "800 °C": {"r²SCAN": -0.1, "PBEsol": -0.9, "RPBE": 0.2, "optB86b-vdW": -0.3}}}, "the lowest form, in r²SCAN": {"form": "The guest is on a site of Ti, 0.08 Å from its centre. Empty site: Ti (3.6 Å from the guest).", "guest's nearest atoms' distances, Å": {"N": [2.02, 2.03, 2.03]}, "guest's moment, μB": 0.0, "relaxation volume, Å³": -5.8, "atoms around the guest (x y z from it, Å)": "N -1.50 -1.35 0.00; N 0.92 1.02 1.49; N 0.92 1.02 -1.49; Ti 1.91 2.03 0.00; Ti 2.38 -0.45 1.50; Ti 2.38 -0.45 -1.50; Ti -0.53 -2.42 1.51; Ti -0.53 -2.42 -1.51; Ti -0.59 2.46 -1.45; Ti -0.59 2.46 1.45; Ti -2.53 -0.37 1.51; Ti -2.53 -0.37 -1.51; Ti -0.08 0.03 3.01; Ti -0.08 0.03 -3.01"}, "the highest saddle, in r²SCAN": {"on a hop in which": "the guest moves 2.93 Å", "guest's nearest atoms' distances, Å": {"N": [1.94, 2.27], "Ti": [2.52]}, "guest's moment, μB": 1.58, "relaxation volume, Å³": -2.4, "guest's moment in the other methods, μB": {"PBEsol": 0.0, "RPBE": 1.04, "optB86b-vdW": 0.45}, "atoms around the guest (x y z from it, Å)": "N 1.64 -0.34 0.97; N -0.88 2.01 -0.61; Ti 0.10 1.17 -2.23; N 1.49 -0.33 -2.04; Ti -2.48 0.71 -0.61; Ti 2.57 0.67 -0.59; Ti -1.92 -1.79 0.88; Ti 0.55 -1.33 2.45; N -0.90 -2.79 -0.61; Ti -1.89 -1.77 -2.05; Ti -2.32 0.67 2.39; N -0.92 2.17 2.46"}, "path": {"about": "Energies here are r²SCAN's with the quicker settings, over form A, which is the lowest with the final ones. These hops can be repeated without end, and each round advances the guest by 1.51 Å along [0 0 1] on average.", "forms": {"A": {"energy, eV": 0.0, "form": "The guest is on a site of Ti, 0.08 Å from its centre. Empty site: Ti (3.6 Å from the guest)."}, "B": {"energy, eV": 0.16, "form": "The guest is on a site of Ti, 0.06 Å from its centre. Empty site: Ti (2.9 Å from the guest)."}, "C": {"energy, eV": 0.16, "form": "The guest is on a site of Ti, 0.02 Å from its centre. Empty site: Ti (2.9 Å from the guest)."}}, "hops": [{"from": "A", "to": "B", "in which": "an atom of Ti moves 2.84 Å", "top, eV": 2.38}, {"from": "B", "to": "C", "in which": "the guest moves 2.93 Å", "top, eV": 2.7}, {"from": "C", "to": "A", "in which": "an atom of Ti moves 2.84 Å", "top, eV": 2.27}]}, "run_times": ["r²SCAN relaxation of the perfect supercell, in our DFT code (96 atoms): 59 s on 16 vCPUs (AMD EPYC).", "r²SCAN single points at the full cutoff, on the fine mesh with a search for lower electronic states, and on the coarse mesh, in our DFT code, 2 runs (95 to 96 atoms): 547 to 1,086 s each on 16 vCPUs (AMD EPYC, Intel Xeon).", "single points in PBEsol, RPBE, optB86b-vdW, in our DFT code, 2 runs (95 to 96 atoms): 85 to 91 s each on 8 vCPUs (AMD EPYC).", "relaxations of a reference crystal or molecule in each functional, in our DFT code, 8 runs (1 to 6 atoms): 7 to 43 s each on 8 vCPUs (AMD EPYC).", "a search for forms and paths with the learned potential PET-MAD-S 1.6, which only proposes structures (95 atoms): 1,048 s on 8 vCPUs (Intel Xeon).", "a stretch of the search for the lowest path, which is many r²SCAN relaxations and elastic bands, in our DFT code (95 atoms): 266 s on one H100.", "r²SCAN single points at the full cutoff, on the fine mesh with a search for lower electronic states, and on the coarse mesh, in our DFT code, 4 runs (95 to 96 atoms): 26 to 60 s each on one H100.", "single points in PBEsol, RPBE, optB86b-vdW, in our DFT code, 2 runs (95 to 96 atoms): 10 to 52 s each on one H100.", "a search for single sites' forms with the learned potential PET-MAD-S 1.6, which only proposes structures, 2 runs (95 to 96 atoms): 74 to 418 s each on 4 vCPUs (AMD EPYC).", "r²SCAN relaxations of one site, in our DFT code, 2 runs (95 to 96 atoms): 261 to 316 s each on 8 vCPUs (AMD EPYC, AMD EPYC 9755)."]}